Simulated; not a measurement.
{"formula": "SrAu2Ge2", "space_group": "P4/nmm", "property": "plasma frequency and Fermi velocity", "method": {"name": "r²SCAN", "program": "The DFT code and BoltzTraP2 26.3.1", "known_error": "In our tests on 28 metals, its plasma frequencies missed the measured ones by 13% in the median and were mostly too high, most of all in the magnets Fe and FeSn, at 1.7 and 2.6 times the measured."}, "notes": ["BoltzTraP2 interpolated the bands from 654 irreducible k-points. The sums over the Fermi surface are at 300 K, without spin–orbit coupling. The plasma frequency is Drude's, unscreened. All electrons are taken to have one mean free path λ, which isn't calculated. Correlations that make electrons heavier are left out."], "structure": {"origin_choice": 2, "cell": {"a": 4.492, "c": 10.66}, "sites": [["Sr", "2c", 0.25, 0.25, 0.2462], ["Au", "2a", 0.75, 0.25, 0], ["Au", "2c", 0.25, 0.25, 0.6301], ["Ge", "2b", 0.75, 0.25, 0.5], ["Ge", "2c", 0.25, 0.25, 0.8692]], "relaxed_in": "r²SCAN", "starting_structure": "a calculated one from the Open Quantum Materials Database"}, "values": {"plasma_frequency_eV": 4.9, "rms_fermi_velocity_1e5_m_per_s": 7.4, "resistivity_times_mean_free_path_1e-16_ohm_m2": 15.9, "lowest_plasma_frequency_eV": 4.01, "highest_plasma_frequency_eV": 5.29, "resistivity_times_mean_free_path_along_best_axis_1e-16_ohm_m2": 13.4, "resistivity_times_mean_free_path_along_worst_axis_1e-16_ohm_m2": 25.1}, "ground_state": {"method": "r²SCAN", "program": "dft", "energy_above_hull_meV_per_atom": 0, "magnetic_order": "none"}, "notes_on_the_results": {"notes": ["The plasma frequency is 5.29 eV in the ab plane and 4.01 along c, with a root mean square of 4.90. On their own k-mesh, these sums have 0.36 states per eV and atom at the Fermi level.", "The resistivity times λ is 13.4 × 10⁻¹⁶ Ω m² in the ab plane and 25.1 along c, with a harmonic mean of 15.9."]}, "run_times": {"this_property": ["r²SCAN single point with band energies (10 atoms, 216 k-points, bands at 50 k-points): 22 s on 4 vCPUs (AMD EPYC).", "r²SCAN single point with band energies, 6 runs (10 atoms, 216 k-points): from 10 s (bands at 105 k-points) to 27 s (bands at 320 k-points) on 16 vCPUs (AMD EPYC), summing to 2.2 min.", "BoltzTraP2, band interpolation and Boltzmann transport, 4 runs (10 atoms): from 8 s (6 bands, 50 irreducible k-points) to 11 s (6 bands, 654 irreducible k-points) on 4 vCPUs (AMD EPYC), summing to 35 s.", "Together these used 39 vCPU-minutes."]}}